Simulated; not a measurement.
{"formula": "Zr2Rh4In3", "space_group": "C2/m", "property": "optical response and colour of a metal", "method": {"name": "r²SCAN", "program": "dft", "known_error": "In our tests on 21 metals, its reflectance near 633 nm missed the measured one by 4 percentage points in the median, but by 19 to 28 in copper, TiN and AuAl₂, and in an earlier test by 38 in VN."}, "notes": ["The spectrum is that of independent particles, without local fields or spin–orbit coupling. The free electrons' damping isn't calculated, but taken as 0.1 eV. The transitions between bands are smeared by 0.1 eV, and their lifetimes, which would smooth peaks and dips, are left out.", "A reflectance is a flat surface's at normal incidence, and the colour is that of its mirror reflection in daylight. They and ε are means over polarisations. The film is free-standing and has that mean ε, and the sunlight is AM1.5G. The sphere is far smaller than the wavelength, and a value for a range is a mean over photon energy.", "The lowest plasmon is taken as the first energy at which ε₁ rises through zero with an ε₂ under 2, or under 5 if that zero is sharp. The strongest peak of energy loss can lie far higher. Over 8 eV ε₁ often grazes zero, so the plasmon can be many eV wide, and another zero could have counted. Its energy hasn't been tested against measurement."], "structure": {"cell": {"a": 8.47, "b": 4.317, "c": 8.724, "beta": 98.6}, "sites": [["Zr", "4i", 0.3287, 0, 0.7891], ["Rh", "4i", 0.0145, 0, 0.3232], ["Rh", "4i", 0.3336, 0, 0.1062], ["In", "2a", 0, 0, 0], ["In", "4i", 0.343, 0, 0.4256]], "relaxed_in": "r²SCAN", "starting_structure": "a calculated one from the Alexandria database"}, "values": {"unscreened_plasma_energy_of_free_electrons_eV": 3.75, "least_unscreened_plasma_energy_over_polarisations_eV": 2.68, "polarisation_of_plasmon_and_onset": "in the direction in which the crystal conducts best", "lowest_plasmon_eV": 13.67, "interband_onset_eV": null, "reflectance_percent": {"450 nm": 49, "550 nm": 52, "633 nm": 50, "650 nm": 50}, "permittivity_at_633_nm": {"ε1": 7.6, "ε2": 21}, "interband_ε2": {"0.5 eV": 31, "0.75 eV": 27, "1 eV": 24, "1.25 eV": 22, "1.5 eV": 23, "2 eV": 21, "3 eV": 18, "5 eV": 9.7}, "colour_CIELAB": {"L*": 77, "a*": -2, "b*": 2, "C*": 3}, "sunlight_absorbed_by_an_opaque_piece_percent": 46, "daylight_through_a_10_nm_film_percent": 20, "width_of_hyperbolic_range_eV": 0.07, "absorption_of_a_small_sphere_in_water_um2_per_um3": {"400 to 700 nm": 11, "700 to 1350 nm": 4.8}, "mean_interband_ε2_from_800_to_2500_nm": 25}, "ground_state": {"method": "r²SCAN", "program": "dft", "energy_above_hull_meV_per_atom": 84, "magnetic_order": "none"}, "notes_on_the_results": {"notes": ["The free electrons' plasma energy is 3.75 eV (5.3 at 37° from c, 2.7 along b and 2.7 at 46° from a). The plasmon is given for light polarised in the direction in which the crystal conducts best. That polarisation's ε₁ first rises through zero at 1.56 eV, but with an ε₂ of 14 that is too damped to count as a plasmon. The lowest zero that is sharp, or has little loss, is the plasmon at 13.67 eV.", "For light polarised in the direction in which the crystal conducts best, the ε₂ of the transitions between bands is already over 1 at 0.3 eV, the lowest energy that is looked at, so no onset is given. A clear window, in which it stays under 1 just above the plasmon, is looked for only where the plasmon lies under 5 eV.", "At 633 nm, by axis, ε is 4.2 + 20i along a, 7.9 + 25i along b and 11 + 19i perpendicular to the ab plane. Depending on the polarisation, the reflectance runs from 43 to 54%, a contrast of 11 points.", "The absorption of a small sphere of it in water has no strong, clear peak between 0.5 and 5 eV, but rises to 55 μm² per μm³ by 5 eV. The sphere's plasmon needs ε₁ near −3.5 and a small ε₂.", "From 0.74 eV to 0.81 eV the crystal is hyperbolic: ε₁ is negative for one polarisation and positive for another, and in both larger in size than ε₂. The loss matters least at 0.76 eV, where ε is −45 + 42i at 37° from c and 24 + 23i along b. Its lower end is set by the positive ε₁, and just beyond it ε is 23 + 23i along b. Its upper end is set by the positive ε₁, and just beyond it ε is 25 + 25i along b."]}, "run_times": {"this_property": ["r²SCAN single point with independent-particle optics (9 atoms, 384 k-points, 192-point k-mesh for the optics, 143 bands, k·p interpolation between the k-points): 2.6 min on 4 vCPUs (AMD EPYC)."]}}